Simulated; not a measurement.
{"formula": "ZrPd5Au6", "space_group": "Cmmm", "property": "optical response and colour of a metal", "method": {"name": "r²SCAN", "program": "dft", "known_error": "In our tests on 21 metals, its reflectance near 633 nm missed the measured one by 4 percentage points in the median, but by 19 to 28 in copper, TiN and AuAl₂, and in an earlier test by 38 in VN."}, "notes": ["The spectrum is that of independent particles, without local fields or spin–orbit coupling. The free electrons' damping isn't calculated, but taken as 0.1 eV. The transitions between bands are smeared by 0.1 eV, and their lifetimes, which would smooth peaks and dips, are left out.", "A reflectance is a flat surface's at normal incidence, and the colour is that of its mirror reflection in daylight. They and ε are means over polarisations. The film is free-standing and has that mean ε, and the sunlight is AM1.5G. The sphere is far smaller than the wavelength, and a value for a range is a mean over photon energy.", "r²SCAN puts the filled d bands of Au too high, so any transitions from them begin too low, in a true metal by some tenths of an eV.", "The lowest plasmon is taken as the first energy at which ε₁ rises through zero with an ε₂ under 2, or under 5 if that zero is sharp. The strongest peak of energy loss can lie far higher. Over 8 eV ε₁ often grazes zero, so the plasmon can be many eV wide, and another zero could have counted. Its energy hasn't been tested against measurement."], "structure": {"cell": {"a": 4.034, "b": 12.19, "c": 8.083}, "sites": [["Zr", "2a", 0, 0, 0], ["Pd", "2d", 0, 0, 0.5], ["Pd", "4i", 0, 0.3394, 0], ["Pd", "4j", 0, 0.3344, 0.5], ["Au", "4l", 0, 0.5, 0.255], ["Au", "8n", 0, 0.1679, 0.2528]], "relaxed_in": "r²SCAN", "starting_structure": "a calculated one from the Alexandria database"}, "values": {"unscreened_plasma_energy_of_free_electrons_eV": 3.99, "least_unscreened_plasma_energy_over_polarisations_eV": 3.55, "polarisation_of_plasmon_and_onset": "along a", "lowest_plasmon_eV": 21.99, "interband_onset_eV": null, "reflectance_percent": {"450 nm": 59, "550 nm": 57, "633 nm": 58, "650 nm": 58}, "permittivity_at_633_nm": {"ε1": -2.6, "ε2": 24}, "interband_ε2": {"0.5 eV": 86, "0.75 eV": 55, "1 eV": 40, "1.25 eV": 32, "1.5 eV": 31, "2 eV": 23, "3 eV": 14, "5 eV": 5.8}, "plasmonic_quality_−ε1/ε2_at_633_nm": 0.11, "colour_CIELAB": {"L*": 80, "a*": 1, "b*": 0, "C*": 1}, "sunlight_absorbed_by_an_opaque_piece_percent": 37, "daylight_through_a_10_nm_film_percent": 20, "width_of_hyperbolic_range_eV": 0.0, "absorption_of_a_small_sphere_in_water_um2_per_um3": {"400 to 700 nm": 14, "700 to 1350 nm": 4.7}, "mean_interband_ε2_from_800_to_2500_nm": 45}, "ground_state": {"method": "r²SCAN", "program": "dft", "energy_above_hull_meV_per_atom": 42, "magnetic_order": "none"}, "notes_on_the_results": {"notes": ["The free electrons' plasma energy is 3.99 eV (4.3 along a, 4.1 along b and 3.6 along c). The plasmon is given for light polarised along a, where the crystal conducts best. That polarisation's ε₁ first rises through zero at 1.04 eV, but with an ε₂ of 37 that is too damped to count as a plasmon. The lowest zero that is sharp, or has little loss, is the plasmon at 21.99 eV.", "For light polarised along a, the ε₂ of the transitions between bands is already over 1 at 0.3 eV, the lowest energy that is looked at, so no onset is given. A clear window, in which it stays under 1 just above the plasmon, is looked for only where the plasmon lies under 5 eV.", "At 633 nm, by axis, ε is −6.6 + 24i along a, 0.75 + 21i along b and −2.0 + 26i along c. Depending on the polarisation, it reflects 62% along a, 54% along b and 59% along c, a contrast of 8 points.", "The absorption of a small sphere of it in water has no strong, clear peak between 0.5 and 5 eV, but rises to 80 μm² per μm³ by 5 eV. The sphere's plasmon needs ε₁ near −3.5 and a small ε₂.", "From 6.57 eV to 7.44 eV, ε₁ is negative for one polarisation and positive for another, and that is the widest of several such stretches. But to count as hyperbolic it has to be larger in size than ε₂ in both, and no such range is 0.05 eV wide. Within that stretch it comes nearest at 7.08 eV, where ε is −0.63 + 3.8i along a, −0.36 + 3.7i along b and 0.28 + 4.2i along c."]}, "run_times": {"this_property": ["r²SCAN single point with independent-particle optics (12 atoms, 288 k-points, 144-point k-mesh for the optics, 200 bands, k·p interpolation between the k-points): 4.7 min on 4 vCPUs (Intel Xeon)."]}}